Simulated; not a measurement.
{"formula": "BaHo2S4", "space_group": "Pnma", "property": "refractive index and optical absorption", "method": {"name": "r²SCAN+rVV10 by independent particles, moved to HSE06's gap, without excitons, local fields, phonons or spin–orbit coupling", "program": "our DFT code"}, "notes": ["The 4f electrons of Ho are held in the core, so every transition from or to them is missing, and the real crystal can absorb light below these onsets.", "The onsets share the error of HSE06's gap. In our tests on six semiconductors with 4f electrons in the core, HSE06's gap was narrower than the measured one, mostly an edge of absorption, by 0.35 eV on average and by up to 0.6.", "The remaining notes are on the crystal's structure and ground state.", "Ho is calculated as trivalent, with its 4f electrons held in the core, so their moment and levels are left out. Its PAW file is pslibrary's, regenerated with an added f projector that was set by agreement with VASP.", "The gap in r²SCAN+rVV10 is usually too narrow, but the 4f levels that are left out, above all Pr's and Tb's, can really lie inside a wide gap, and make the real one narrower still."], "structure": {"cell": {"a": 12.178, "b": 4.003, "c": 14.414}, "sites": [["Ba", "4c", 0.2423, 0.25, 0.1622], ["Ho", "4c", 0.0673, 0.25, 0.3918], ["Ho", "4c", 0.0787, 0.25, 0.8985], ["S", "4c", 0.0815, 0.25, 0.5771], ["S", "4c", 0.2925, 0.25, 0.8378], ["S", "4c", 0.3756, 0.25, 0.5232], ["S", "4c", 0.4778, 0.25, 0.2829]], "relaxed_in": "r²SCAN+rVV10", "starting_structure": "a calculated one from the Materials Project"}, "values": {"refractive_index_at_long_wavelengths": 2.35, "electronic_permittivity": 5.5, "refractive_index_at_589_nm": 2.46, "refractive_index_at_589_nm_by_polarisation": {"along a": 2.43, "along b": 2.49, "along c": 2.47}, "birefringence_at_long_wavelengths": 0.047, "birefringence_at_589_nm": 0.06, "abbe_number": null, "onset_of_direct_absorption_at_1_per_μm_eV": 3.41, "onset_above_band_gap_eV": 0.83, "onset_of_direct_absorption_at_10_per_μm_eV": 4.03, "direct_absorption_at_589_nm_per_μm": 0, "efficiency_of_an_ideal_solar_cell_0.5_μm_thick_by_direct_absorption_percent": 2.2}, "ground_state": {"method": "r²SCAN+rVV10", "program": "our DFT code", "energy_above_hull_meV_per_atom": 0, "magnetic_order_without_4f_moments": "none"}, "notes_on_the_results": {"notes": ["Every transition is moved up by 0.55 eV, which makes the least direct gap 2.58 eV, as in HSE06. That is also its band gap.", "The transition across r²SCAN+rVV10's least direct gap, at Γ, is forbidden or nearly so: its Kane energy 2|p|²/m is under 0.01 eV. The first transition at that point whose mean Kane energy is 1 eV or more lies 1.00 eV higher.", "Direct absorption that is under 1 per μm, but can still matter in a thick piece, begins at the least direct gap of 2.58 eV.", "Some polarisation reaches 1 per μm at 3.21 eV, and at 3.53 eV all of them do, a spread of 0.31 eV. By axis, it is first reached at 3.42 eV along a, 3.53 eV along b and 3.21 eV along c.", "Up to 10 eV, the mean ε₂, smoothed, has peaks of 8.2 at 4.9 eV and 8.1 at 7.2 eV.", "The mean index rises by 0.0971 from 656 to 486 nm, for an Abbe number of 15.1, which doesn't count, since the crystal absorbs at or near those wavelengths.", "Sunlight (AM1.5G) offers 5.2 mA/cm² above the band gap of 2.58 eV, of which a film 500 nm thick on a mirror, with no reflection at its front, absorbs 1.1. With only the radiative loss of a perfect absorber with that gap, a film's efficiency would be 2.2%."], "on_the_method": {"known_error": "We have no test with 4f electrons held in the core, and in our tests on 54 other crystals with direct gaps over 1.2 eV, it missed the refractive index measured below the gap by 3% on average."}}, "run_times": {"this_property": ["Our DFT code, HSE06 single point with band energies (28 atoms, 12 k-points, bands at 2 k-points): 2.7 min on 32 vCPUs (AMD EPYC).", "Our DFT code, r²SCAN+rVV10 single point with independent-particle optics, 2 runs (28 atoms, 24 k-points): 29 s (1 k-point for the optics, 109 empty bands) and 11 min (188 empty bands) on 16 vCPUs (AMD EPYC).", "Together these used 4.4 vCPU-hours."]}}